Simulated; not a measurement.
{"formula": "Hf2Zr6Co3Au", "space_group": "C222", "property": "a calculation that gave no result", "of": {"calculation": "a Mössbauer calculation", "settings": {"element": "Au"}}, "method": {"name": "a Mössbauer calculation, for the crystal as relaxed in r²SCAN", "program": "dft"}, "notes": ["The remaining notes are on the crystal's structure and ground state.", "r²SCAN puts the magnetic metals Cr, Fe and Co too low in energy beside many of their compounds, so one that has been made can seem unstable, most of all where that element is among its competing phases.", "r²SCAN can give a metal moments that are too large, or that the real one lacks, and can choose the wrong order."], "caution": "The crystal's structure or ground state is in some doubt; see the notes after the results.", "structure": {"cell": {"a": 5.478, "b": 8.999, "c": 9.283}, "sites": [["Hf", "4k", 0.25, 0.25, 0.9224], ["Zr", "4k", 0.25, 0.25, 0.5935], ["Zr", "8l", 0.2445, 0.4201, 0.2338], ["Co", "2a", 0, 0, 0], ["Co", "2b", 0, 0.5, 0], ["Co", "2c", 0.5, 0, 0.5], ["Au", "2d", 0, 0, 0.5]], "relaxed_in": "r²SCAN", "starting_structure": "a calculated one, made by putting other elements into a structure from the Materials Project or the Crystallography Open Database and relaxing it with the learned potential PET-OMat"}, "ground_state": {"method": "r²SCAN", "program": "dft", "energy_above_hull_meV_per_atom": 97, "magnetic_order": "antiferromagnetic", "kind_of_order_is_decided_in_this_method": false}, "notes_on_the_results": {"notes": ["The electrons settled in another state when they were calculated again.", "The remaining notes are on the crystal's structure and ground state.", "The magnetic order is undecided, since the lowest states are too close to rank with confidence."]}, "run_times": {"this_calculation": ["r²SCAN single point with electric field gradients, 4 runs (24 atoms, spin-polarised, 800 eV cutoff): from 12 min to 31 min (both of those: 192 k-points) on 32 vCPUs (Intel Xeon), summing to 73 min."]}}